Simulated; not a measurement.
{"material": "amorphous Hf₈₆La₁₄ oxide", "family": "amorphous high-κ oxides", "design": {"base": "Hf", "second": "La", "second_percent": 14, "third": null, "third_percent": 0, "fourth": null, "fourth_percent": 0, "nitrogen": 0}, "nominal_atomic_percent": {"Hf": 29.35, "La": 4.78, "O": 65.87}, "method": "One cell of this glass, which learned potentials quenched from the melt and DFT then relaxed. One cell's values scatter about the glass's. Springs kept the hot anions from pairing. So fast a quench leaves more disorder than a real glass has, and the composition may really crystallise or unmix. VASP then calculated the cells in r²SCAN+rVV10 at one k-point, without spin. A learned potential proposes how the ions follow a strain or a field, and directions in which it slides are pinned. That can leave one cell's modulus a fifth too high. The moduli are Voigt's averages, an upper bound. Neighbours are counted within 1.32 times the cation's usual distance to its three nearest anions, and their means are over the cations. The mean bond length averages each kind of bond's median. The formation energy is from the elements' crystals and molecules, with no correction. The electrons' responses are plain r²SCAN's. The spectrum is of independent electrons on a finer mesh, with the empty bands raised by HSE06's shift. Tauc's line is fitted where α is 30,000 to 200,000 per cm, and no gap is given where it ends well below the cells' lowest transitions. The index is at 633 nm, from ε∞ in a finite field, with that spectrum's dispersion.", "check_against_measurements": {"summary": "Against measurements on dense films and bulk glasses of oxides and oxynitrides, this method's mean error, and its root-mean-square error in a change, were: density 1% low and 5% (45 cases); Young's modulus 18% low and 21% (29 cases); index 1% high and 3% (34 cases); dielectric constant κ 3% low and 37% (76 cases); Tauc gap 13% low and 23% (31 cases, and 1 with no value). Over amorphous materials of all sorts, they were 1% high and 2% for 50 bond lengths, and 1% high and 13% for 53 coordination numbers. No formation energy or thermal conductivity was compared.", "properties": {"density": {"bar": "met", "least_change_taken_as_resolved": "12%"}, "Young's modulus": {"bar": "missed, with an error in a change of 21% (23% among films), against a bar of 11% and 64% for predicting no change", "least_change_taken_as_resolved": "26%"}, "refractive index": {"bar": "missed, with an error in a change of 4.1% among films, against a bar of 3.5% and 19% for predicting no change", "least_change_taken_as_resolved": "7%"}, "dielectric constant κ": {"bar": "missed, with an error in a change of 37% (45% among films), against a bar of 15% and 90% for predicting no change", "least_change_taken_as_resolved": "57%"}, "Tauc gap": {"bar": "missed, with an error in a change of 23%, against a bar of 9% and 39% for predicting no change", "least_change_taken_as_resolved": "26%"}, "mean bond length": {"bar": "missed, with an error in a change of 2.7% among films, against a bar of 2% and 22% for predicting no change", "least_change_taken_as_resolved": "4%"}, "mean coordination number": {"bar": "missed, with an error in a change of 13% (15% among films), against a bar of 10% and 69% for predicting no change", "least_change_taken_as_resolved": "17%"}}}, "atoms_in_the_cell": {"Hf": 29, "La": 6, "O": 67}, "density_g_per_cm3": 8.885, "youngs_modulus_gpa": 138.299, "mean_coordination": 6.657, "mean_bond_length_angstrom": 2.193, "formation_energy_ev_per_atom": -3.771, "static_dielectric_constant": 20.026, "refractive_index": 2.081, "tauc_gap_ev": 5.491, "bulk_modulus_gpa": 134.905, "shear_modulus_gpa": 52.026, "electronic_dielectric_constant": 4.209, "hse06_gap_between_levels_at_gamma_ev": 5.335, "failures": [], "structure_from_the_learned_potential": {"cubic_cell_side_angstrom": 11.001, "positions_angstrom": {"Hf": [[10.91, 4.012, 9.081], [3.637, 4.845, 6.277], [9.772, 1.376, 7.626], [2.767, 10.871, 3.635], [1.051, 8.617, 2.233], [8.676, 10.449, 1.757], [9.066, 7.98, 4.217], [6.622, 6.046, 4.663], [6.594, 2.721, 6.216], [7.208, 7.352, 1.571], [6.911, 8.896, 9.847], [0.68, 6.142, 5.313], [2.703, 8.605, 5.785], [8.016, 2.331, 3.4], [6.724, 0.892, 8.625], [3.224, 2.566, 9.549], [9.243, 8.814, 7.549], [3.92, 10.752, 7.781], [8.558, 2.217, 0.163], [10.661, 10.789, 4.421], [3.803, 6.881, 3.14], [1.311, 7.035, 8.366], [2.421, 5.438, 0.348], [9.979, 7.484, 10.561], [4.201, 7.82, 8.598], [9.243, 4.712, 6.346], [10.113, 5.201, 2.534], [5.473, 4.145, 1.111], [4.836, 2.222, 3.541]], "La": [[0.776, 2.314, 1.262], [6.972, 5.003, 9.199], [4.792, 0.005, 0.638], [6.007, 9.931, 4.989], [0.91, 10.623, 9.684], [1.808, 2.189, 6.122]], "O": [[3.181, 6.677, 7.165], [9.09, 4.828, 8.399], [10.847, 7.032, 3.482], [1.661, 3.792, 10.307], [10.067, 10.487, 8.236], [1.315, 9.454, 4.247], [6.467, 1.441, 4.508], [4.604, 2.317, 1.543], [4.141, 4.226, 10.513], [4.562, 8.896, 6.762], [0.903, 7.874, 6.445], [8.341, 3.235, 5.174], [8.242, 6.199, 3.396], [10.43, 4.704, 4.557], [0.885, 4.735, 1.72], [9.246, 6.391, 1.087], [9.541, 6.75, 5.968], [5.907, 8.598, 0.637], [8.496, 1.711, 9.265], [2.453, 10.009, 1.82], [9.412, 9.447, 5.575], [3.818, 5.181, 1.911], [3.097, 3.604, 7.778], [2.44, 9.119, 8.236], [0.154, 1.926, 9.074], [4.777, 3.304, 5.473], [4.741, 0.178, 3.132], [7.649, 9.017, 2.999], [9.032, 0.593, 3.599], [6.31, 2.941, 8.156], [2.315, 7.165, 1.685], [10.998, 0.78, 6.077], [2.956, 10.723, 5.799], [7.069, 4.938, 6.376], [2.312, 6.973, 4.492], [9.34, 3.301, 2.238], [2.965, 1.896, 4.046], [6.544, 5.803, 0.513], [7.155, 7.794, 5.313], [8.473, 7.61, 9.151], [10.84, 8.286, 8.815], [2.026, 4.499, 5.33], [6.933, 10.901, 10.432], [9.959, 0.661, 0.693], [2.455, 1.026, 8.177], [4.759, 1.179, 9.426], [6.886, 3.262, 10.943], [0.877, 0.846, 3.24], [2.389, 1.213, 10.907], [4.849, 9.611, 9.326], [0.266, 8.784, 0.4], [10.137, 9.394, 2.845], [4.64, 5.929, 4.856], [0.55, 5.459, 7.403], [0.382, 6.029, 10.036], [7.481, 1.143, 1.719], [5.796, 6.943, 2.931], [9.943, 3.575, 10.786], [5.954, 7.144, 9.004], [7.479, 9.77, 8.026], [5.481, 0.602, 6.89], [10.492, 3.218, 7.033], [7.923, 1.251, 6.867], [3.94, 8.838, 4.054], [2.881, 6.808, 9.817], [8.464, 8.826, 0.406], [6.345, 3.721, 3.035]]}}, "structure_relaxed_by_dft": {"cubic_cell_side_angstrom": 10.979, "positions_angstrom": {"Hf": [[10.911, 4.006, 9.08], [3.649, 4.842, 6.276], [9.752, 1.381, 7.637], [2.748, 10.867, 3.628], [1.033, 8.576, 2.248], [8.64, 10.426, 1.747], [9.025, 7.943, 4.216], [6.596, 5.949, 4.605], [6.574, 2.687, 6.224], [7.215, 7.328, 1.567], [6.886, 8.861, 9.83], [0.684, 6.136, 5.292], [2.695, 8.595, 5.752], [8.006, 2.314, 3.408], [6.714, 0.864, 8.631], [3.23, 2.563, 9.522], [9.215, 8.795, 7.539], [3.898, 10.754, 7.763], [8.566, 2.226, 0.183], [10.612, 10.75, 4.429], [3.8, 6.882, 3.117], [1.311, 7.029, 8.341], [2.435, 5.44, 0.337], [9.957, 7.461, 10.53], [4.188, 7.825, 8.562], [9.24, 4.697, 6.342], [10.094, 5.18, 2.521], [5.479, 4.157, 1.108], [4.824, 2.231, 3.531]], "La": [[0.805, 2.316, 1.284], [6.961, 4.992, 9.168], [4.757, 10.971, 0.646], [6.01, 9.888, 4.985], [0.886, 10.604, 9.712], [1.77, 2.205, 6.073]], "O": [[3.166, 6.687, 7.118], [9.089, 4.802, 8.389], [10.825, 7.014, 3.461], [1.681, 3.776, 10.295], [10.036, 10.466, 8.228], [1.301, 9.443, 4.242], [6.454, 1.439, 4.496], [4.62, 2.328, 1.532], [4.16, 4.226, 10.478], [4.546, 8.898, 6.74], [0.9, 7.874, 6.426], [8.34, 3.211, 5.179], [8.238, 6.169, 3.36], [10.409, 4.692, 4.545], [0.897, 4.733, 1.72], [9.235, 6.361, 1.072], [9.53, 6.735, 5.951], [5.883, 8.575, 0.641], [8.468, 1.71, 9.263], [2.424, 9.989, 1.825], [9.361, 9.421, 5.571], [3.822, 5.177, 1.901], [3.079, 3.615, 7.765], [2.43, 9.113, 8.235], [0.143, 1.913, 9.11], [4.76, 3.291, 5.46], [4.722, 0.192, 3.125], [7.619, 9.0, 2.988], [8.984, 0.565, 3.601], [6.283, 2.929, 8.16], [2.325, 7.163, 1.642], [10.958, 0.771, 6.079], [2.945, 10.726, 5.777], [7.058, 4.911, 6.364], [2.286, 6.991, 4.433], [9.34, 3.275, 2.246], [2.938, 1.926, 3.987], [6.547, 5.806, 0.48], [7.133, 7.718, 5.27], [8.442, 7.582, 9.125], [10.808, 8.26, 8.795], [2.044, 4.519, 5.309], [6.936, 10.863, 10.445], [9.95, 0.648, 0.701], [2.443, 1.063, 8.149], [4.751, 1.163, 9.406], [6.898, 3.272, 10.934], [0.849, 0.862, 3.278], [2.408, 1.197, 10.895], [4.857, 9.598, 9.298], [0.249, 8.757, 0.413], [10.099, 9.362, 2.846], [4.617, 5.928, 4.834], [0.538, 5.459, 7.369], [0.403, 6.013, 10.015], [7.464, 1.16, 1.717], [5.795, 6.892, 2.906], [9.948, 3.593, 10.789], [5.928, 7.122, 8.973], [7.45, 9.761, 8.016], [5.467, 0.617, 6.872], [10.507, 3.202, 7.032], [7.911, 1.243, 6.871], [3.95, 8.829, 4.035], [2.885, 6.788, 9.775], [8.443, 8.787, 0.397], [6.337, 3.766, 3.062]]}}, "run_times": ["melt and quench on the learned potential PET-MAD-S 1.6 (with VASP's single points, to correct its pressure), 5 runs (97 to 102 atoms): 3,233 to 7,321 s each on 4 vCPUs (AMD EPYC, Intel Xeon).", "r²SCAN+rVV10 relaxation in VASP, 6 runs (97 to 102 atoms): 365 to 2,176 s each on 16 vCPUs (AMD EPYC, Intel Xeon).", "r²SCAN response to a field in VASP, 4 runs (97 to 102 atoms): 1,762 to 3,338 s each on 16 vCPUs (AMD EPYC, Intel Xeon).", "r²SCAN+rVV10 force constants in VASP, 4 runs (97 to 102 atoms): 677 to 1,213 s each on 16 vCPUs (AMD EPYC, Intel Xeon).", "r²SCAN+rVV10 elastic constants in VASP, 6 runs (97 to 102 atoms): 1,070 to 2,039 s each on 16 vCPUs (AMD EPYC).", "HSE06 levels in VASP, 4 runs (97 to 102 atoms): 234 to 389 s each on 16 vCPUs (AMD EPYC, Intel Xeon).", "r²SCAN optical spectrum in VASP, 4 runs (97 to 102 atoms): 599 to 1,291 s each on 16 vCPUs (AMD EPYC, Intel Xeon).", "melt and quench on the learned potential PET-MAD-S 1.6 (100 atoms): 3,372 s on 4 vCPUs (Intel Xeon)."]}